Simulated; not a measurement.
{"formula": "Li5YO4", "space_group": "P2/m", "property": "relaxed structure and formation energy", "method": {"name": "r²SCAN", "program": "dft", "known_error": "On oxides and halides in our tests, it missed measured formation enthalpies by 0.07 eV per atom and volumes by 1% on average. Its competing phases and elements may have used any of our builds. Put on one zero, their energies agreed within 0.13 meV per atom in nine of ten, but about one magnetic run in fifty ended in another state."}, "notes": ["A learned potential took the relaxation's first steps, and DFT finished it. No distortion of lower symmetry was looked for, except any that an order of spins or orbitals brings, so the crystal may be unstable against one.", "The hull is built from a list of measured and predicted phases of these elements, in the same method. Most of those were relaxed by a learned potential and then loosely by DFT, which in a few left the potential's cell as it was.", "In our tests the cohesive energies of 22 transition metals missed by 0.4 eV per atom on average, and a compound carries its elements' errors in proportion.", "A label such as Li1 counts that element's sites, in the structure's order.", "The formation energy is relative to bcc Li, hcp Y (ferromagnetic in r²SCAN, unlike the real metal; the moments lower that metal by about 40 meV per Y atom) and O₂ molecules.", "Our list of phases has no other structure of this formula, so none was compared.", "The gap in r²SCAN is typically 20 to 30% too narrow, by our tests."], "structure": {"cell": {"a": 5.322, "b": 3.307, "c": 5.525, "beta": 91.37}, "sites": [["Li", "1a", 0, 0, 0], ["Li", "2m", 0.3945, 0, 0.6884], ["Li", "2n", 0.3572, 0.5, 0.144], ["Y", "1f", 0, 0.5, 0.5], ["O", "2m", 0.2364, 0, 0.3296], ["O", "2n", 0.2685, 0.5, 0.8181]], "relaxed_in": "r²SCAN", "before_relaxation": {"source": "a calculated one from the Open Quantum Materials Database", "space_group": "P2/m", "cell": {"a": 5.29, "b": 3.29, "c": 5.547, "beta": 90.79}, "sites": [["Li", "1a", 0, 0, 0], ["Li", "2m", 0.3905, 0, 0.6889], ["Li", "2n", 0.358, 0.5, 0.147], ["Y", "1f", 0, 0.5, 0.5], ["O", "2m", 0.2409, 0, 0.3321], ["O", "2n", 0.2621, 0.5, 0.8223]]}}, "values": {"formation_energy_eV_per_atom": -2.42, "energy_above_hull_meV_per_atom": 39, "cohesive_energy_eV_per_atom": 4.76, "band_gap_eV": 4.87, "gap_is_direct": true, "least_direct_gap_eV": 4.87, "density_g_per_cm3": 3.2, "volume_Å3_per_atom": 9.72, "magnetic_order": "none", "dimensions_of_bonding": 3, "is_polar": false, "nearest_neighbours_Å": {"Li–O": 1.85, "Y–O": 2.24}, "neighbours": {"Li1": "6 O (2 at 2.19 and 4 at 2.42 Å) [LiO₆ octahedron, uneven bonds, angles 86 to 94°]", "Li2": "4 O (2 at 1.93, 1 at 1.97 and 1 at 2.13 Å) [LiO₄ tetrahedron, uneven bonds, angles 102 to 118°]", "Li3": "4 O (1 at 1.85, 1 at 2.00 and 2 at 2.06 Å) [LiO₄ tetrahedron, uneven bonds, angles 106 to 114°]", "Y": "6 O (2 at 2.24 and 4 at 2.29 Å) [YO₆ octahedron]", "O1": "5 Li at 1.97 to 2.19 Å and 2 Y at 2.29 Å", "O2": "6 Li (4 at 1.85 to 2.00 and 2 at 2.42 Å) and 1 Y at 2.24 Å"}, "shortest_distances_of_other_pairs_Å": {"Li–Li": 2.23, "Li–Y": 2.77, "Y–Y": 3.31}, "lowest_mixture_of_other_formulas": [{"formula": "Li2O", "space_group": "Fm-3m", "share_of_atoms": 0.6, "formation_energy_eV_per_atom": -1.982, "structure_is_from": "the Materials Project"}, {"formula": "LiYO2", "space_group": "Pnma", "share_of_atoms": 0.4, "formation_energy_eV_per_atom": -3.174, "structure_is_by_analogy": true}], "energy_above_that_mixture_meV_per_atom": 39}, "notes_on_the_results": {"notes": ["Through its 6 O, Li1 shares edges with 8 Li and 4 Y, and corners with 12 Li (Li–O–Li 121 to 168°). Through its 4 O, Li2 shares edges with 4 Li and 2 Y, and corners with 10 Li (Li–O–Li 106 to 168°) and 2 Y. Through its 4 O, Li3 shares edges with 5 Li and 1 Y, and corners with 8 Li (Li–O–Li 106 to 124°) and 4 Y. Through its 6 O, Y shares edges with 10 Li and 2 Y, and corners with 12 Li.", "The relaxed crystal is itself among the listed phases, one from OQMD.", "No moments survive from a start with parallel spins.", "The band gap is direct, at Γ."]}, "run_times": {"relaxation_and_ground_state": ["The learned potential PET-MAD, first guess at the structure, which DFT may not use (10 atoms): 11 s on 4 vCPUs (AMD EPYC).", "r²SCAN single point, 2 runs (10 atoms): 5 s (90 k-points, spin-polarised) and 25 s (400 k-points) on 4 vCPUs.", "r²SCAN relaxation (10 atoms, 90 k-points, 4 steps): 5 s on 4 vCPUs (AMD EPYC 9R45).", "r²SCAN single point with band energies, 2 runs (10 atoms, 90 k-points): 3 s (bands at 154 k-points) and 4 s (bands at 5 k-points) on 4 vCPUs.", "Together these used 3.5 vCPU-minutes."]}}